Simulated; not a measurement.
{"formula": "CaLaB", "space_group": "Cmcm", "property": "magnetic ground state among collinear orders", "method": {"name": "r²SCAN", "program": "dft", "known_error": "On metals with no moment on V to Ni or in an f shell in our tests, it told rightly whether a magnet has a net moment or is an antiferromagnet in 4 of 7, gave moments to 7 of 18 that have no magnetic order, and made weak magnets' moments several times too large. Its competing phases and elements may have used any of our builds. Put on one zero, their energies agreed within 0.13 meV per atom in nine of ten, but about one magnetic run in fifty ended in another state."}, "notes": ["The moments are spins alone, and a site's is that within a sphere whose radius is about 0.4 of its atom's shortest bond."], "values": {"magnetic_order": "antiferromagnetic", "kind_of_order_is_decided_in_this_method": true, "net_moment_μB_per_formula_unit": 0.0, "site_moments_μB": {"Ca": [0.03, -0.03], "La": [0.01, -0.01], "B": [0.01, -0.01]}}, "structure": {"cell": {"a": 3.769, "b": 27.052, "c": 3.303}, "sites": [["Ca", "4c", 0, 0.1934, 0.25], ["La", "4c", 0, 0.4342, 0.25], ["B", "4c", 0, 0.0091, 0.25]], "relaxed_in": "r²SCAN", "starting_structure": "a calculated one from the Alexandria database"}, "ground_state": {"method": "r²SCAN", "program": "dft", "energy_above_hull_meV_per_atom": null}, "notes_on_the_results": {"notes": ["Spins are parallel out to 3.77 Å, and opposed in all of the Ca–Ca pairs at 3.96 Å and in none at 5.01 Å. Each spin is spread over several atoms or lies between them. The spin density's absolute value adds up to 0.72 μB per formula unit, and the moments within atomic spheres, without their signs, to 0.05. The state that counts as parallel spins has a net moment of 0.17 μB per formula unit, though part of that state's own spin density is opposed, so that its absolute value adds up to 0.26. DFT often gives a metal weak moments that the real one lacks, so this one's may not be real.", "This is the lowest state found from 17 collinear starts. With the two compared states relaxed and with the full k-points, this state lies 18.4 meV per Ca below parallel spins. Most of the moment lies outside the spheres of the atoms that count as magnetic, so these energies aren't couplings between those atoms' spins."]}}